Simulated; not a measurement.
{"step": "SiClOCH(CH2N(CH3)2)(CH3)* → dmap* + SiCl*", "abbreviations": {"dmap": "1-dimethylamino-2-propoxide, C5H12NO"}, "face": "δ-Ni₂Si(100)", "about": "Part of a network of reactions for the thermal atomic layer deposition of Ni2Si on itself. The slab was cut from the crystal at rev-vdW-DF2's lattice (a = 5.016, b = 3.715, c = 7.040 Å), and is 6.9 Å thick, with its lowest 44% of atoms held and Ni outermost. In rev-vdW-DF2 it had the lowest surface energy, by only 1 to 3%, of 57 endings of 9 low-index faces that aren't polar, each in its smallest cell, at chemical potentials midway between those of the film's equilibria with its two neighbouring solids. In rev-vdW-DF2's tests of this slab with Cl, CO and an adatom, a finer k-mesh than the energies' moved an energy of adsorption by up to 0.007 eV (0.5%), a wider cell (where the site was the same) by 0.009 eV (0.7%), and more held layers by 0.07 eV (5.0%), where the percentages are of those energies' mean size. The film is taken to be this form of the crystal, though it may grow in another, or be amorphous.", "method": "Plane-wave PAW DFT in our DFT code. rev-vdW-DF2 made the structures and vibrations, from starts that learned potentials proposed, and r²SCAN+rVV10, optB88-vdW and RPBE are single points on those structures. optB88-vdW is close kin to rev-vdW-DF2, so their agreement shows little, and RPBE has no dispersion, so it binds large fragments too weakly. A star marks what is adsorbed. Each fragment is alone in its cell on a clean face, where a film that grows is crowded and rough. Energies are electronic, with no zero-point energy unless they say so. The slab is Ni48Si24, with its lowest 32 atoms held, in a cell of 1.05 nm² by 25 Å, with a dipole correction. Its k-mesh is 2×2 shifted for structures and 3×3 for energies, which are extrapolated from a Gaussian smearing of 0.2 eV. Each energy had a search for lower electronic states. rev-vdW-DF2's also tested for a magnet, and the other methods have spin only where it found one. Wavenumbers are with the slab held still, so by the reduced mass the stretch of a bond to one of its atoms is too low, by up to about half where that atom is much the lighter. Reactants and products are each at their lowest found, and apart, from runs that aren't among those timed here. Atoms count as bonded within 1.22 times the sum of their covalent radii plus 0.1 Å, and hollows of different stacking aren't told apart.", "search": "The learned potential PET-MAD began 18 scans and 40 guesses with the bonds half made, and refined the lowest, which it also tried at 24 other places. Another learned potential climbed from 32 copies of the lowest tops. A second search began from a low pose of SiClOCH(CH2N(CH3)2)(CH3)* that DFT had relaxed. DFT tried 4 of the lowest paths, and a lower one may exist. Moves between sites and conformers are taken to be faster than the step. One calculator jumped between all these structures, which is the likely cause of any warning on its trajectory's energy.", "known_errors": ["Against 15 barriers of small molecules on Ru, Rh, Ir and NiAl, derived from measurements (three are those of functionals that match molecular beams, one of them RPBE), the mean absolute error was 0.41 eV (46% of the mean size) in rev-vdW-DF2, 0.50 (55%) in r²SCAN+rVV10, 0.35 (39%) in optB88-vdW and 0.16 (18%) in RPBE. On average rev-vdW-DF2 put the 7 from the gas 0.56 eV (77%) too low, the 5 splittings on the surface 0.29 eV (31%) too low and the 3 recombinations 0.28 eV (22%) too high. In rev-vdW-DF2, 29 differences between them of over 0.2 eV (0.87 on average) were 58% off, and 86% had the right sign. So rev-vdW-DF2 missed our pass mark (0.2 eV and 25%, with differences under 50% off and 85% right in sign). RPBE met it. Trends between faces are barely tested. No measured case had a halogen, a precursor or a large ligand, or was on Mo or a silicide.", "A random 162 steps were searched again on PET-MAD alone, about three times as hard and from another seed. In rev-vdW-DF2 its top was over 0.1 eV lower (about 14% of a typical barrier) in 24, and that much higher in 11. Only 10 of the lower ones were converged saddles that lead to the products, and those were at most 0.5 eV lower.", "As a test of the program alone, VASP made r²SCAN+rVV10 single points on the same structures for 1099 steps of smaller fragments without spin. Its barriers differed from our DFT code's by a mean 0.004 eV (0.6% of their mean size), and by at most 0.03."], "outcome": "The top is a saddle that was converged on DFT's forces, with a negative curvature along its mode. DFT relaxations from its two sides gave the structures before and after it. Those could stop at 0.05 eV/Å, so either may be a shelf and no true minimum.", "top_above_the_reactants_eV": {"rev-vdW-DF2": 1.08, "r²SCAN+rVV10": 0.99, "optB88-vdW": 1.19, "RPBE": 1.33, "range": "0.34 eV, 30% of their mean size (0.20 eV without RPBE)"}, "reaction_energy_eV": {"rev-vdW-DF2": 0.42, "r²SCAN+rVV10": 0.45, "optB88-vdW": 0.5, "RPBE": 0.3, "range": "0.20 eV, 48% of their mean size (0.08 eV without RPBE)", "signs": "agree"}, "rates": {"about": "By transition-state theory, at kT/h over the highest in free energy of the top and the two sides, with no tunnelling, diffusion or count of equivalent paths. Where two fragments meet, a constant is per site, and is to be multiplied by both coverages. The adsorbate's atoms vibrate harmonically on a rigid slab, with imaginary modes and those under 50 cm⁻¹ raised to that, which understates the entropy of what is loosely bound.", "°C": [200, 300, 400], "forward": {"rev-vdW-DF2_zero_point_change_to_the_top_eV": -0.01, "rev-vdW-DF2_prefactor_over_the_top_at_300_°C_per_s": "1.9e+12", "log10_rate_constant_per_s": {"rev-vdW-DF2": [0.9, 2.9, 4.3], "r²SCAN+rVV10": [1.8, 3.6, 4.9], "optB88-vdW": [-0.3, 1.9, 3.5], "RPBE": [-1.8, 0.7, 2.4], "range": [3.6, 2.9, 2.5], "range_without_RPBE": [2.1, 1.7, 1.4]}}, "backward": {"rev-vdW-DF2_zero_point_change_to_the_top_eV": 0.0, "rev-vdW-DF2_prefactor_over_the_top_at_300_°C_per_s": "2.3e+12", "log10_rate_constant_per_s": {"rev-vdW-DF2": [5.3, 6.6, 7.4], "r²SCAN+rVV10": [6.6, 7.6, 8.3], "optB88-vdW": [5.0, 6.3, 7.2], "RPBE": [1.4, 3.3, 4.7], "range": [5.2, 4.3, 3.6], "range_without_RPBE": [1.6, 1.3, 1.1]}}}, "in_rev-vdW-DF2": {"apart": {"SiClOCH(CH2N(CH3)2)(CH3)*": "N to 1 Ni; Si to 2 Ni", "dmap*": "O to 1 Ni and 1 Si; N to 1 Ni", "SiCl*": "Si to 4 Ni and 1 Si"}, "along_the_path": {"before": {"eV_against_the_top_on_the_structures_mesh": -0.63, "parting_O19–Si20_Å": 1.66, "bonded": "N to 1 Ni; Si to 2 Ni and 1 Si; Cl to 1 Ni"}, "top": {"eV_against_the_top_on_the_structures_mesh": 0.0, "parting_O19–Si20_Å": 2.62, "bonded": "N to 1 Ni; O to 1 Si; Si to 3 Ni and 2 Si"}, "after": {"eV_against_the_top_on_the_structures_mesh": -0.16, "parting_O19–Si20_Å": 3.1, "bonded": "N to 1 Ni; O to 1 Ni and 1 Si; Si to 3 Ni and 3 Si"}}, "at_the_top": {"bonds_to_the_slab_Å": {"N10–Ni(s)": [2.04], "O19–Si(s)": [1.73], "Si20–Ni(s)": [2.2, 2.24, 2.6], "Si20–Si(s)": [2.42, 2.88]}, "own_bonds_Å": {"C1–C5": 1.52, "C5–C7": 1.53, "C7–N10": 1.49, "N10–C11": 1.48, "N10–C15": 1.49, "C5–O19": 1.44, "Si20–Cl21": 2.11}, "bader_charge_e": -0.39, "bader_charges_e": {"C1": 0.01, "C5": 0.49, "C7": 0.29, "N10": -0.93, "C11": 0.29, "C15": 0.29, "O19": -1.31, "Si20": 1.02, "Cl21": -0.73}, "work_function_eV": {"clean": 4.95, "with_it": 3.94}, "d_band_centre_of_the_bonded_atoms_when_clean_eV": -1.57, "largest_move_of_a_slab_atom_Å": 0.31, "wavenumbers_cm-1": "50i 54 59 67 114 118 127 166 187 196 214 221 240 287 296 311 335 349 411 435 475 490 496 542 819 849 904 919 983 999 1043 1070 1085 1122 1159 1163 1220 1259 1302 1347 1351 1359 1386 1406 1419 1427 1428 1430 1434 1444 1454 2869 2889 2897 2909 2934 2943 2991 3003 3007 3026 3028 3048", "structure_Å": "C1 0.00 0.00 2.56; H2 -0.31 0.38 3.55; H3 -0.52 0.58 1.78; H4 -0.32 -1.05 2.48; C5 1.51 0.10 2.42; H6 1.98 -0.52 3.20; C7 1.99 1.54 2.59; H8 1.35 2.23 2.00; H9 1.88 1.81 3.66; N10 3.39 1.77 2.16; C11 4.32 0.83 2.83; H12 5.35 1.10 2.56; H13 4.20 0.89 3.93; H14 4.12 -0.20 2.49; C15 3.77 3.15 2.54; H16 4.78 3.37 2.17; H17 3.75 3.26 3.64; H18 3.07 3.87 2.09; O19 2.00 -0.46 1.19; Si20 1.86 -3.01 0.61; Cl21 2.00 -3.21 2.70; Ni(s) 3.43 1.48 0.13; Si(s) 1.74 -0.28 -0.51; Ni(s) 2.32 -2.39 -1.88; Si(s) 0.52 -4.37 -0.88; Si(s) 4.47 -2.82 -0.58; Ni(s) 2.86 -4.51 -0.66; Ni(s) 0.23 -2.10 -0.64"}}, "run_times": ["a search for a fragment's poses with the learned potential PET-MAD (93 atoms): 1,119 s on 16 vCPUs (Intel Xeon).", "a search for a step's saddles with the learned potential PET-MAD, 2 runs (93 atoms): 2,011 to 3,223 s each on 16 vCPUs (AMD EPYC, Intel Xeon).", "rev-vdW-DF2 search for a saddle and its ends in our DFT code, with the learned potential PET-MAD choosing the steps, 3 runs (93 atoms): 419 to 5,003 s each on 16 vCPUs (AMD EPYC, Intel Xeon).", "rev-vdW-DF2 relaxation of a slab in our DFT code (72 atoms): 23 s on 16 vCPUs (AMD EPYC).", "rev-vdW-DF2 single point on a slab in our DFT code, with a search for lower electronic states, 3 runs (72 to 93 atoms): 17 to 1,137 s each on 16 vCPUs (AMD EPYC, Intel Xeon).", "r²SCAN+rVV10 single point on a slab in our DFT code, with a search for lower electronic states, 2 runs (72 to 93 atoms): 100 to 246 s each on 16 vCPUs (AMD EPYC, Intel Xeon).", "optB88-vdW single point on a slab in our DFT code, with a search for lower electronic states, 2 runs (72 to 93 atoms): 37 to 81 s each on 16 vCPUs (AMD EPYC).", "RPBE single point on a slab in our DFT code, with a search for lower electronic states, 2 runs (72 to 93 atoms): 30 to 99 s each on 16 vCPUs (AMD EPYC, Intel Xeon).", "searches for saddles and their ends with a learned potential, and not DFT (93 atoms): 25 s on one shared H100.", "rev-vdW-DF2 force constants of an adsorbate by finite differences in our DFT code, 4 runs (93 atoms): 412 to 2,199 s each on 16 vCPUs (AMD EPYC, Intel Xeon)."]}